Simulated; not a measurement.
{"formula": "TaTe2Br2", "space_group": "C2/m", "property": "relaxed structure and formation energy", "method": {"name": "r²SCAN+rVV10", "program": "dft", "known_error": "On layered crystals in our tests, it missed measured formation enthalpies by 0.08 eV per atom and volumes by 1.9% on average. Its competing phases and elements may have used any of our builds. Put on one zero, their energies agreed within 0.13 meV per atom in nine of ten, but about one magnetic run in fifty ended in another state."}, "notes": ["The values with spin–orbit coupling rest on a further run, with no atom moved. All the others leave it out.", "The hull is built from a list of measured and predicted phases of these elements, in the same method. Most of those were relaxed by a learned potential and then loosely by DFT, which in a few left the potential's cell as it was.", "In our tests the cohesive energies of 22 transition metals missed by 0.4 eV per atom on average, and a compound carries its elements' errors in proportion.", "A label such as Te1 counts that element's sites, in the structure's order.", "The formation energy is relative to bcc Ta, trigonal Te and solid Br₂.", "Our list of phases has no other structure of this formula, so none was compared."], "caution": "Some of these results are doubtful; see the notes after them.", "values": {"formation_energy_eV_per_atom": -0.588, "energy_above_hull_meV_per_atom": 87, "cohesive_energy_eV_per_atom": 3.85, "band_gap_eV": 0.0, "states_at_fermi_level_per_eV_per_atom": 0.11, "unenhanced_sommerfeld_coefficient_mJ_per_K2_per_mol_of_atoms": 0.27, "density_g_per_cm3": 6.8, "volume_Å3_per_atom": 29.11, "magnetic_order": "none", "formation_energy_with_spin_orbit_eV_per_atom": -0.58, "band_gap_with_spin_orbit_eV": 0.0, "states_at_fermi_level_with_spin_orbit_per_eV_per_atom": 0.1, "dimensions_of_bonding": 2, "is_polar": false, "nearest_neighbours_Å": {"Te–Te": 2.66, "Ta–Br": 2.77}, "neighbours": {"Ta": "4 Br (2 at 2.77 and 2 at 2.82 Å), 4 Te (2 at 2.82 and 2 at 2.84 Å) and 1 Ta at 3.07 Å", "Te1": "1 Te at 2.66 Å and 2 Ta at 2.84 Å", "Te2": "2 Te at 2.66 and 3.18 Å and 2 Ta at 2.82 Å", "Br": "2 Ta at 2.77 and 2.82 Å (109° apart)"}, "lowest_mixture_of_other_formulas": [{"formula": "TaTe4", "space_group": "P4/ncc", "share_of_atoms": 0.481, "formation_energy_eV_per_atom": -0.297, "structure_is_from": "the Materials Project"}, {"formula": "TaBr5", "space_group": "Pnma", "share_of_atoms": 0.356, "formation_energy_eV_per_atom": -1.05, "structure_is_from": "the Materials Project"}, {"formula": "Ta3TeBr7", "space_group": "P6_3mc", "share_of_atoms": 0.163, "formation_energy_eV_per_atom": -0.969, "structure_is_by_analogy": true}], "energy_above_that_mixture_meV_per_atom": 87}, "structure": {"cell": {"a": 6.786, "b": 12.194, "c": 7.68, "beta": 113.64}, "sites": [["Ta", "4g", 0, 0.1257, 0], ["Te", "4i", 0.1366, 0, 0.3397], ["Te", "4i", 0.3802, 0, 0.1407], ["Br", "8j", 0.2141, 0.2151, 0.7848]], "relaxed_in": "r²SCAN+rVV10", "before_relaxation": {"source": "a guess, made by putting other elements into a structure that a learned potential had relaxed, and scaling its cell", "space_group": "C2/m", "cell": {"a": 7.078, "b": 12.288, "c": 7.992, "beta": 110.91}, "sites": [["Ta", "4g", 0, 0.1217, 0], ["Te", "4i", 0.118, 0, 0.3098], ["Te", "4i", 0.3472, 0, 0.1187], ["Br", "8j", 0.2313, 0.2095, 0.7879]]}}, "notes_on_the_results": {"notes": ["DFT reaches this structure both by itself and after a learned potential has taken the relaxation's first steps. No distortion of lower symmetry was looked for, except any that an order of spins or orbitals brings, so the crystal may be unstable against one.", "The states at the Fermi level are averaged over about 0.1 eV. Its bands overlap so little that this average may be what gives it most of them, so they and the Sommerfeld coefficient are only rough.", "Through its 4 Te and 4 Br, Ta shares a face with 1 Ta, and edges with 2 Ta.", "The strongest bonds, judged by their lengths, form layers, and the shortest contact between those is Te–Te at 3.63 Å.", "No lower state came from starting with parallel or opposed spins.", "Any gap is under 0.05 eV, as the valence and conduction bands touch or nearly do. They are at most 0.02 eV apart.", "With spin–orbit coupling any gap is at most 0.05 eV.", "Its bands, in r²SCAN+rVV10, touch or overlap only slightly, and that functional can close a real gap."]}, "run_times": {"relaxation_and_ground_state": ["The learned potential PET-MAD, first guess at the structure, which DFT may not use (10 atoms): 13 s on 4 vCPUs (AMD EPYC).", "r²SCAN+rVV10 single point, 4 runs (10 atoms): from 19 s (108 k-points, light settings) to 24 s (40 k-points, spin-polarised) on 4 vCPUs (Intel Xeon), summing to 89 s.", "r²SCAN+rVV10 single point, 11 runs: from 6 s (10 atoms, 144 k-points, light settings) to 22 s (10 atoms, 108 k-points, spin-polarised, light settings) on 16 vCPUs, summing to 2.5 min.", "r²SCAN+rVV10 relaxation, 5 runs (10 atoms): from 8 s (36 k-points, 5 steps) to 32 s (180 k-points, 8 steps) on 16 vCPUs (Intel Xeon), summing to 96 s.", "r²SCAN+rVV10 single point with band energies, 3 runs (10 atoms, 180 k-points): from 16 s (bands at 51 k-points) to 24 s (bands at 274 k-points) on 16 vCPUs (Intel Xeon), summing to 61 s.", "r²SCAN+rVV10 single point with density of states (10 atoms, 80 k-points, 640-point k-mesh for the density of states): 16 s on 16 vCPUs (Intel Xeon).", "r²SCAN+rVV10+SOC single point with density of states (10 atoms, 80 k-points, 640-point k-mesh for the density of states): 3.3 min on 16 vCPUs (Intel Xeon).", "r²SCAN+rVV10+SOC single point with band energies (10 atoms, 80 k-points, bands at 12 k-points): 15 s on 16 vCPUs (Intel Xeon).", "Together these used 2.5 vCPU-hours."]}}